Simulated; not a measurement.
{"formula": "ZnTiO3", "space_group": "R3c", "property": "point defect", "of": {"defect": "Cl on O's site"}, "method": {"name": "HSE06 supercell at one k-point, with the atoms held where r²SCAN left them after a search in PBEsol, and corrected for its size", "program": "VASP 6.6.1, with our DFT code for the band gap and the permittivities, and pydefect 0.10.1 for the correction", "known_error": "Twenty donors' levels were 0.13 eV from measured ones on average, but the eight deeper than 0.1 eV were 0.3 off and the worst 1.2."}, "notes": ["Charges from +1 to −1 were calculated, in a supercell of 80 atoms whose images lie 10.2 Å apart. There, at one mean-value k-point, away from Γ, VASP relaxed eight defect structures with PBEsol, and then, with r²SCAN, the best at each charge that the defect held. A relaxation stops, often at its first step in the second functional, once it is predicted to gain under 4 meV more in the first or 8 meV in the second, and that gain is counted. One that runs out of steps may have up to 50 meV left. The size correction (after Kumagai and Oba) uses a static permittivity of 28 to 37 by axis.", "Only the nearest neighbours are listed, so longer bonds may be left out.", "In such a compound of Ti, HSE06's gap may be too wide as well as too narrow, and the levels' depths err with it.", "The remaining notes are on the crystal's structure and ground state.", "A real form can lie above another if it is made at high pressure or temperature. DFT can also misrank two forms, as r²SCAN puts rutile above anatase, and hcp Co above bcc.", "In a wide-gap oxide of Ti, V, Nb, Ta, Mo or W, the gap in r²SCAN is typically 0 to 15% below the measured edge of absorption, by our tests."], "caution": "Some of these results are doubtful; see the notes after them.", "structure": {"cell": {"a": 5.083, "c": 13.752}, "sites": [["Zn", "6a", 0, 0, 0], ["Ti", "6a", 0, 0, 0.2204], ["O", "18b", 0.0429, 0.3434, 0.2829]], "relaxed_in": "r²SCAN", "starting_structure": "a calculated one from the Materials Project"}, "values": {"host_band_gap_eV": 4.57, "stable_charges": null, "transition_levels": [{"charges": "+1/0", "above_valence_band_eV": null, "below_conduction_band_eV": null}]}, "ground_state": {"method": "r²SCAN", "program": "our DFT code", "energy_above_hull_meV_per_atom": 35, "magnetic_order": "none"}, "notes_on_the_results": {"notes": ["VASP then ran HSE06 on two of the defect's structures and on the perfect cell, with the atoms held. Those are the states that were stable in r²SCAN or might become so, and the hybrid hasn't tested any other charge. The valence-band top is the perfect cell's highest level, moved by r²SCAN's step from its k-point to the true top, and the gap of 4.6 eV is HSE06's by our DFT code.", "The study in r²SCAN has these doubts. An electron traps itself beside it by 0.49 eV, and in the perfect crystal by 0.46 eV, so the defect hardly binds it, and the energy and levels at a charge of 0 aren't counted. The hybrid ran only on its structures, so a level beside a charge of 0 isn't settled here either.", "As the Fermi level rises through the gap, the defect's charge seems to go from +1 to 0. (+1/0) isn't settled, and came out 3.95 eV above the valence-band top and 0.62 eV below the conduction-band bottom. No negative state was found to be stable in the gap (but no starting structure put a second electron into the first one's distortion).", "Counting from the valence-band top, the study from r²SCAN's energies, in the same gap, has (+1/0) at 4.08 eV. That study's energy at a charge of 0 isn't plain r²SCAN's, whose self-interaction tends to spread a carrier. The trapped electron's energy is taken from its orbital, as calculated in the same structure without that carrier. Not all of that study's levels are settled.", "At a charge of +1, it has 2 Zn at 2.23 to 2.47 Å and 2 Ti at 2.34 to 2.41 Å, where O had 2 Ti at 1.86 to 2.12 Å and 2 Zn at 2.01 to 2.24 Å. At a charge of 0, with one unpaired electron and 83% of the atoms' spin on one Ti, it has 2 Zn at 2.23 to 2.48 Å and 2 Ti at 2.33 to 2.41 Å, where O had 2 Ti at 1.86 to 2.12 Å and 2 Zn at 2.01 to 2.24 Å.", "With self-interaction taken out, the study in r²SCAN traps an electron 0.49 eV from the conduction-band bottom, at a charge of 0. Methods can differ by half an eV or more on such a carrier, even on one structure.", "At a charge of −1 the extra electrons spread widely from each of the search's usual starting structures that settled in PBEsol, whose conduction band lies too low. A DX centre isn't ruled out.", "The remaining notes are on the crystal's structure and ground state.", "Another structure of this formula, one from the Materials Project in space group R-3, lies 26 meV per atom below the crystal."]}, "run_times": {"this_property": ["Our DFT code, r²SCAN single point (10 atoms, 108 k-points): 6 s on 4 vCPUs (Intel Xeon 6975P-C).", "Our DFT code, HSE06 single point with band energies (10 atoms, 4×4×4 k-mesh, bands at 2 k-points): 19 s on 16 vCPUs (AMD EPYC).", "Our DFT code, r²SCAN single point with band energies (10 atoms, 6×6×6 k-mesh, bands at 4 k-points): 11 s on 4 vCPUs (AMD EPYC).", "Our DFT code, r²SCAN DFPT Γ-point phonons, permittivity and Born charges with their ground state (10 atoms, 108 k-points, further k-points of its own for the field's response): 24 s on 4 vCPUs (AMD EPYC 9R45).", "pydefect, finite-size charge corrections, 11 runs: 2 to 3 s each on 4 vCPUs, summing to 28 s.", "Its runs, timed or not, include those on the perfect crystal, and the semilocal search for the defect's structures."]}}